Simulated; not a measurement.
{"formula": "YMo2Fe5Co5", "space_group": "P-1", "property": "orbital make-up of the electronic states", "method": {"name": "r²SCAN, with Löwdin's projections of the states", "program": "our DFT code", "known_error": "In our tests on 61 crystals, our DFT code and VASP agreed within 0.05 eV on a centre and 1 point on a share nine times in ten, but another choice of orbitals often changes a share by 10 to 60% of itself, and typically moves a centre by 0.1 eV, or by 0.3 for an early metal's d and 0.7 for a metal's p."}, "notes": ["Our DFT code projects the states on free atoms' orbitals, made orthogonal by Löwdin's method, and our own script averages over energy, so counts and shares are approximate.", "A shell's centre is the mean energy of the middle 80% of its filled states, over all its element's atoms, and its marks are the means around their 10% and 90% points. Its count includes its share of the bonds, so a formally empty shell has one too.", "Energies are from the Fermi level, and states are counted down to −12 eV, or −17 for Y 4d and Mo 4d. A shell may have gaps between its marks, so its centre is a mean and needn't be a level. Weight in a distant band can pull a mark far out, and the centre too.", "Densities of states are of both spins, and are converged to about 5%, except beside narrow peaks and in dips. Those at the Fermi level are averaged over about 0.1 eV, so beside a steep edge they take in its tail.", "The rest of the states lies in shells that aren't named, such as most elements' outer s, or in no orbital, as between the atoms. Most metals' empty p shells aren't projected on, so their neighbours' counts and shares take in part of that weight.", "The d shell of Y is wide enough to take in part of the neighbours' states, so its weight in the filled states and at the Fermi level can be too high.", "The remaining notes are on the crystal's structure and ground state.", "r²SCAN puts the magnetic metals Cr, Fe and Co too low in energy beside many of their compounds, so one that has been made can seem unstable, most of all where that element is among its competing phases.", "r²SCAN can give a metal moments that are too large, or that the real one lacks, and can choose the wrong order."], "structure": {"cell": {"a": 4.727, "b": 6.502, "c": 6.456, "alpha": 82.69, "beta": 68.58, "gamma": 69.07}, "sites": [["Y", "1a", 0, 0, 0], ["Mo", "2i", 0.3599, 0.6377, 0.6401], ["Fe", "1b", 0, 0, 0.5], ["Fe", "1e", 0.5, 0.5, 0], ["Fe", "1f", 0.5, 0, 0.5], ["Fe", "2i", 0.0038, 0.3585, 0.6438], ["Co", "1c", 0, 0.5, 0], ["Co", "2i", 0.2708, 0.2287, 0.2268], ["Co", "2i", 0.4981, 0.782, 0.218]], "relaxed_in": "r²SCAN", "starting_structure": "a calculated one from the Materials Project"}, "values": {"filled_shells": {"Y 4d": {"electrons_per_atom": 2.3, "centre_eV": -2.58, "lower_mark_eV": -5.1, "upper_mark_eV": -0.6}, "Mo 4d": {"electrons_per_atom": 5.4, "centre_eV": -2.88, "lower_mark_eV": -5.0, "upper_mark_eV": -0.7}, "Fe 3d": {"electrons_per_atom": 6.7, "centre_eV": -2.88, "lower_mark_eV": -4.8, "upper_mark_eV": -1.1}, "Co 3d": {"electrons_per_atom": 7.8, "centre_eV": -2.6, "lower_mark_eV": -4.4, "upper_mark_eV": -0.9}}, "states_at_the_fermi_level_per_eV_per_atom": 0.82, "mean_states_per_eV_per_atom_in_ranges_from_the_fermi_level": {"−1.5 to 0 eV": 0.96, "−0.3 to 0 eV": 0.71, "0 to 0.3 eV": 0.97, "0 to 1.5 eV": 0.98}, "shares_at_the_fermi_level_percent": {"Co 3d": 39, "Fe 3d": 24, "Mo 4d": 19, "Y 4d": 4, "the rest": 13}, "states_at_the_fermi_level_per_eV_per_atom_of_its_element": {"Y 4d": 0.44, "Mo 4d": 1.03, "Fe 3d": 0.52, "Co 3d": 0.84}}, "ground_state": {"method": "r²SCAN", "program": "our DFT code", "energy_above_hull_meV_per_atom": 181, "magnetic_order": "ferromagnetic"}, "notes_on_the_results": {"notes": ["Within 1.5 eV of the Fermi level the density of states, per eV and atom and averaged over about 0.1 eV, is highest (1.52) at the lower end of that range. Within 1.5 eV of the Fermi level it is lowest (0.56) at −0.35 eV."]}, "run_times": {"this_property": ["Our DFT code, r²SCAN single point with density of states (13 atoms, 324 k-points, 1,936-point k-mesh for the density of states, spin-polarised): 5.8 min on 16 vCPUs (AMD EPYC)."]}}